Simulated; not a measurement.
{"formula": "Sc2Pt3Cu4", "space_group": "C2/m", "property": "electric field gradients and quadrupole couplings", "method": {"name": "r²SCAN", "program": "dft", "known_error": "These runs use's own PAW data, which differ from the ground state's."}, "notes": ["The gradients are for atoms at rest. Vzz is the tensor's principal value of largest size. A coupling is the size of eQVzz/h, for the isotope's tabulated quadrupole moment Q (Stone, IAEA, INDC(NDS)-0833, 2021). A site's number counts its element's sites in the structure's order.", "Spin–orbit coupling is left out, which can move the gradients at and beside Pt. In our tests it moved some heavy elements' by next to nothing, and Bi's in Bi₂Se₃ by over half.", "At Sc, Cu1 and Cu2, a coarser mesh of k-points may change the gradient by up to a quarter, or by 0.04 × 10²¹ V/m² where it is small."], "structure": {"cell": {"a": 8.798, "b": 3.855, "c": 8.215, "beta": 109.85}, "sites": [["Sc", "4i", 0.3329, 0, 0.7741], ["Pt", "2a", 0, 0, 0], ["Pt", "4i", 0.3372, 0, 0.4358], ["Cu", "4i", 0.0025, 0, 0.6655], ["Cu", "4i", 0.3322, 0, 0.1051]], "relaxed_in": "r²SCAN", "starting_structure": "a calculated one from the Alexandria database"}, "values": {"sites": {"Sc": {"Vzz_1e21_V_per_m2": 2.8, "asymmetry": 0.07, "isotope": "45Sc", "quadrupole_coupling_size_MHz": 14.9, "highest_NQR_line_MHz": 3.18}, "Pt1": {"Vzz_1e21_V_per_m2": -30.9, "asymmetry": 0.29, "Vzz_axis": "at 88° to its shortest bond (to Sc)"}, "Pt2": {"Vzz_1e21_V_per_m2": -12.8, "asymmetry": 0.38, "Vzz_axis": "at 47° to its shortest bond (to Cu)"}, "Cu1": {"Vzz_1e21_V_per_m2": 1.19, "asymmetry": 0.42, "isotope": "63Cu", "quadrupole_coupling_size_MHz": 6.31, "highest_NQR_line_MHz": 3.25}, "Cu2": {"Vzz_1e21_V_per_m2": 0.41, "asymmetry": 0.5, "isotope": "63Cu", "quadrupole_coupling_size_MHz": 2.2, "highest_NQR_line_MHz": 1.14}}}, "ground_state": {"method": "r²SCAN", "program": "dft", "energy_above_hull_meV_per_atom": 95, "magnetic_order": "none"}, "notes_on_the_results": {"notes": ["By Löwdin's projections in the DFT code, Pt1's d orbitals hold 9.14 electrons, and dxy + dx²−y² − (dxz + dyz)/2 − dz² is −0.03, with z along the axis of Vzz; Pt2's d orbitals hold 9.11 electrons, and dxy + dx²−y² − (dxz + dyz)/2 − dz² is 0.00, with z along the axis of Vzz. These counts move charge from anions to cations, so they compare only between sites with like neighbours, and to about 0.03 electron. A positive imbalance makes Vzz more positive, but uneven p orbitals, which aren't counted, often outweigh it.", "The gradient at Pt1 and Pt2 is what is left of large parts that cancel.", "We haven't compared a gradient at Pt1 and Pt2 with measurement, so the known error doesn't cover it."]}, "run_times": {"this_property": ["r²SCAN single point with electric field gradients (9 atoms, 3,388 k-points): 2.8 min on 16 vCPUs (Intel Xeon).", "r²SCAN single point with electric field gradients on a coarser k-mesh as a check (9 atoms, 1,512 k-points): 1.8 min on 4 vCPUs (Intel Xeon).", "r²SCAN single point (9 atoms, 675 k-points): 14 s on 16 vCPUs (AMD EPYC).", "Together these used 55 vCPU-minutes."]}}